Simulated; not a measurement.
{"property": "binding energies and charge levels of a defect pair", "host": "silicon", "formula": "Si", "space_group": "Fd-3m", "defect": "C on a site of Si next to S on a site of Si", "symbol": "C_Si–S_Si", "method": "The defects' values and the gaps are calculated by DFT, and not measured. The main ones are the hybrid HSE06's, with r²SCAN's beside them where those were obtained. The program is the DFT code, a plane-wave PAW code, at 420 eV, with one mean-value k-point in each supercell. In every functional the cell is held at r²SCAN's lattice, and the host's sites and the distances between them are r²SCAN's. At each charge r²SCAN relaxed many starts in the small cell (sites, bonds made or broken, spins and random moves), and the best of those in the main cell. HSE06 then relaxed the best few at the charges that might be stable, with further starts where a carrier might settle on one atom. In the main cell the lowest states' energies add r²SCAN's change from that k-point to a 2×2×2 mesh. Charged cells have Kumagai and Oba's correction (Phys. Rev. B 89, 195205), by our own code, with the static permittivity. Band edges are the perfect crystal's in the same functional, a hybrid's from a coarse mesh plus r²SCAN's change to a fine one, and they aren't shifted to the measured gap. As a check of the size, r²SCAN's lowest structures were relaxed again in the large cell. There is no spin–orbit coupling, dispersion term or vibrational energy. Each run's spin is collinear and fixed. Open shells with no net spin were tried only on dangling bonds in a covalent crystal, or where some moments had turned over by themselves. Holes on separate anions were mostly tried only with parallel spins, so their net spin is undecided.", "known_error": "Against 60 measured levels of pairs, most of them in Si and none a deep one in an oxide, this method's HSE06 missed by 0.09 eV on average and by at most 0.42, so close levels or spins may be in the wrong order, and 14 of the 60 came out metastable or at or beyond a band's edge. Against 18 measured binding energies HSE06 missed by 0.21 eV on average and by at most 0.74, nearly always binding too strongly. Other functionals' values weren't checked against measurements. Levels in wide-gap oxides and nitrides are probably less sure, since they move with the share of exact exchange. The large cell moved about 95% of r²SCAN's levels and bindings by 0.09 eV or less, though it tends to move a layered host's further. Searching 61 defects again, with three times the random moves, found a lower state in HSE06 for 5 of them, by 0.2 to 0.5 eV, and at 7 of 183 stable charges.", "definitions": "The two parts are nearest neighbours of their kinds of site, and an interstitial lies beside its partner or on an atom beside it. A binding energy is the separate parts' energy less the pair's, so it's positive where they attract. At a fixed charge the parts share it in the cheapest way that their counted states allow, which may leave a hole (h⁺) or an electron (e⁻) to the crystal. At a given Fermi level each has its own stable charge, and electrons come and go at that level. A neutral defect is the lowest of its neutral state and its charged ones with their carriers given to the crystal, at the band's edge or self-trapped. Each charge has the lowest sites, shape and spin that were found for it, so a level may join states on unlike sites. Levels are thermodynamic. Stable charges, structures and unlabelled values are HSE06's. A level at or just beyond an edge is of a localised state, and may lie inside the real gap, above all where HSE06's is too narrow. Another functional's values are for the same charges, from its own valence band, and may lie outside its own gap. They're left out where no such state was obtained in it, or its lowest isn't counted. A state isn't counted if a carrier has over 30% of its weight spread on the far half of the atoms, so shallow, hydrogen-like levels are missing, and such a donor or acceptor shows as charged across the gap. Nor is one in which the host breaks down at an extreme charge, by joining its anions with more holes than the parts bring or by further atoms leaving their sites, though most that have a milder charge's shape do count, as do most pairs with v_O at +2. Such states weren't searched in full. A state's energy is its cell's less the perfect cell's, with its electrons exchanged at the valence band's top and no reservoir for its atoms. Its nearest atoms are in Å from its middle. An atom's moment is the spin in its share of the cell, which can be a neighbour's dangling bond's. A small v is a vacancy.", "notes_with_values_in_HSE06_unless_they_name_another_method": [], "band_gap_eV": {"HSE06": 1.14, "r2SCAN": 0.77}, "binding_energies": {"at_fixed_charge": [{"reaction": "C_Si(0) + S_Si(+1) → C_Si–S_Si(+1)", "binding_eV": {"HSE06": 0.65, "r2SCAN": 0.67, "r2SCAN_in_the_large_cell": 0.66}}, {"reaction": "C_Si(0) + S_Si(0) → C_Si–S_Si(0)", "binding_eV": {"HSE06": 1.14, "r2SCAN": 1.05, "r2SCAN_in_the_large_cell": 1.03}}], "by_fermi_level_in_HSE06": [{"fermi_level": "the valence band's top", "reaction": "C_Si(0) + S_Si(+2) + e⁻ → C_Si–S_Si(+1)", "binding_eV": {"HSE06": 0.11}}, {"fermi_level": "mid-gap", "reaction": "C_Si(0) + S_Si(+1) + e⁻ → C_Si–S_Si(0)", "binding_eV": {"HSE06": 0.81}}, {"fermi_level": "the conduction band's bottom", "reaction": "C_Si(0) + S_Si(0) → C_Si–S_Si(0)", "binding_eV": {"HSE06": 1.14}}], "between_neutral_defects_in_HSE06": {"binding_eV": {"HSE06": 1.14}, "with_their_carriers_in_the_crystal": []}}, "stable_charges_in_HSE06": [1, 0], "charge_transition_levels": [{"transition": "(+1/0)", "above_valence_band_eV": {"HSE06": 0.42, "r2SCAN": 0.2, "r2SCAN_in_the_large_cell": 0.2}, "below_conduction_band_in_HSE06_eV": 0.73}], "parts_alone": {"C_Si": {"stable_charges_in_HSE06": [0], "charge_transition_levels": []}, "S_Si": {"stable_charges_in_HSE06": [2, 1, 0], "charge_transition_levels": [{"transition": "(+2/+1)", "above_valence_band_eV": {"HSE06": 0.54, "r2SCAN": 0.22, "r2SCAN_in_the_large_cell": 0.22}, "below_conduction_band_in_HSE06_eV": 0.61}, {"transition": "(+1/0)", "above_valence_band_eV": {"HSE06": 0.91, "r2SCAN": 0.58, "r2SCAN_in_the_large_cell": 0.57}, "below_conduction_band_in_HSE06_eV": 0.24}]}}, "states": [{"method": "HSE06, with r²SCAN's change to the finer mesh in its energy", "charge": 2, "stable_for_fermi_levels_eV": null, "net_spin_μB": 0, "structure": "One C lies 0.67 Å from a 4-fold site of Si, with 3 Si at 1.89 Å. One S lies on a 4-fold site of Si, with 3 Si at 2.30 Å. Those two atoms are 3.26 Å apart.", "energy_eV": {"HSE06": 121.295}, "of_which_Kumagai_Oba_correction_eV": 0.287}, {"method": "HSE06, with r²SCAN's change to the finer mesh in its energy", "charge": 1, "stable_for_fermi_levels_eV": [0.0, 0.42], "net_spin_μB": 1, "structure": "One C lies 0.63 Å from a 4-fold site of Si, with 3 Si at 1.91 Å. One S lies on a 4-fold site of Si, with 3 Si at 2.30 Å. Those two atoms are 3.21 Å apart. Its largest moments, in μB, are 0.61 on C.", "energy_eV": {"HSE06": 120.85}, "of_which_Kumagai_Oba_correction_eV": 0.075, "nearest_atoms": ["C -0.93 0.93 0.93", "S 0.93 -0.93 -0.93", "Si -1.82 1.82 -0.51", "Si 0.51 1.82 1.82", "Si -1.82 -0.51 1.82", "Si 2.21 -2.21 0.49", "Si -0.49 -2.21 -2.21", "Si 2.21 0.49 -2.21"]}, {"method": "HSE06, with r²SCAN's change to the finer mesh in its energy", "charge": 0, "stable_for_fermi_levels_eV": [0.42, 1.14], "net_spin_μB": 0, "structure": "One C lies 0.61 Å from a 4-fold site of Si, with 3 Si at 1.85 to 1.86 Å. One S lies on a 4-fold site of Si, with 3 Si at 2.29 to 2.30 Å. Those two atoms are 3.22 Å apart.", "energy_eV": {"HSE06": 121.266}, "of_which_Kumagai_Oba_correction_eV": 0, "nearest_atoms": ["C -0.93 0.93 0.93", "S 0.93 -0.93 -0.93", "Si -1.81 1.81 -0.45", "Si 0.45 1.81 1.81", "Si -1.81 -0.45 1.81", "Si 2.20 -2.20 0.50", "Si -0.50 -2.20 -2.20", "Si 2.20 0.50 -2.20"]}, {"method": "HSE06, with r²SCAN's change to the finer mesh in its energy", "charge": -1, "stable_for_fermi_levels_eV": null, "net_spin_μB": 1, "structure": "One C lies 0.62 Å from a 4-fold site of Si, with 3 Si at 1.85 Å. One S lies 0.31 Å from a 4-fold site of Si, with 3 Si at 2.30 Å. Those two atoms are 3.28 Å apart. No atom near it has a moment of 0.1 μB.", "energy_eV": {"HSE06": 122.576}, "of_which_Kumagai_Oba_correction_eV": 0.113}], "search": {"charges_tried": [-2, -1, 0, 1, 2, 3, 4], "r2SCAN_relaxations_in_the_small_cell": 296, "r2SCAN_relaxations_in_the_main_cell": 14, "HSE06_relaxations": 5}, "host_crystal": {"lattice": "relaxed in r²SCAN", "primitive_cell_Å": ["0.0000 2.7221 -2.7221", "-2.7221 -2.7221 0.0000", "0.0000 2.7221 2.7221"], "atoms_Å": ["Si -2.0415 0.6805 -2.0416", "Si -0.6805 2.0416 2.0416"], "static_permittivity_in_r2SCAN_xx_yy_zz": [11.7, 11.7, 11.7], "supercells": {"small": {"atoms": 64, "nearest_image_Å": 10.9}, "main": {"atoms": 216, "nearest_image_Å": 16.3, "matrix": [[-3, -6, -3], [-3, 0, 3], [-3, 0, -3]], "k_point": [0.23, -0.23, -0.25]}, "large": {"atoms": 512, "nearest_image_Å": 21.8}}}, "run_times": ["search of many r²SCAN relaxations, four at a time, in the small cell, 10 runs (64 atoms): 280 to 844 s each on 16 vCPUs (AMD EPYC).", "r²SCAN relaxation, in the main cell, 18 runs: 70 to 286 s each on 8 vCPUs (AMD EPYC).", "HSE06 band edges, in the primitive cell (2 atoms): 7 s on 32 vCPUs (AMD EPYC).", "r²SCAN band edges, in the primitive cell, 2 runs (2 atoms): 6 to 14 s each on 32 vCPUs (AMD EPYC).", "HSE06 relaxation, in the main cell, 6 runs: 7 to 16 s each on one H100.", "r²SCAN single point, in the main cell on 2×2×2 k-points, 14 runs: 87 to 305 s each on 16 vCPUs (AMD EPYC).", "r²SCAN single point, in the main cell, 5 runs: 57 to 145 s each on 8 vCPUs (AMD EPYC).", "r²SCAN relaxation, in the large cell: 113 s on 32 vCPUs (AMD EPYC).", "r²SCAN relaxation, in the large cell, 4 runs: 8 to 17 s each on one H100."]}